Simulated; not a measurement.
{"formula": "SrAu2Zn2In", "space_group": "P-3m1", "property": "plasma frequency and Fermi velocity", "method": {"name": "r²SCAN", "program": "The DFT code and BoltzTraP2 26.3.1", "known_error": "In our tests on 28 metals, its plasma frequencies missed the measured ones by 13% in the median and were mostly too high, most of all in the magnets Fe and FeSn, at 1.7 and 2.6 times the measured."}, "notes": ["BoltzTraP2 interpolated the bands from 523 irreducible k-points. The sums over the Fermi surface are at 300 K, without spin–orbit coupling. The plasma frequency is Drude's, unscreened. All electrons are taken to have one mean free path λ, which isn't calculated. Correlations that make electrons heavier are left out."], "values": {"plasma_frequency_eV": 6.32, "rms_fermi_velocity_1e5_m_per_s": 9.77, "resistivity_times_mean_free_path_1e-16_ohm_m2": 12.9, "lowest_plasma_frequency_eV": 3.18, "highest_plasma_frequency_eV": 7.41, "resistivity_times_mean_free_path_along_best_axis_1e-16_ohm_m2": 9.85, "resistivity_times_mean_free_path_along_worst_axis_1e-16_ohm_m2": 34.1}, "structure": {"cell": {"a": 4.485, "c": 7.446}, "sites": [["Sr", "1a", 0, 0, 0], ["Au", "2d", "1/3", "2/3", 0.2977], ["Zn", "2d", "1/3", "2/3", 0.7016], ["In", "1b", 0, 0, 0.5]], "relaxed_in": "r²SCAN", "starting_structure": "a calculated one from the Alexandria database"}, "ground_state": {"method": "r²SCAN", "program": "dft", "energy_above_hull_meV_per_atom": 47, "magnetic_order": "none"}, "notes_on_the_results": {"notes": ["The plasma frequency is 7.41 eV in the ab plane and 3.18 along c, with a root mean square of 6.32. On their own k-mesh, these sums have 0.35 states per eV and atom at the Fermi level.", "The resistivity times λ is 9.85 × 10⁻¹⁶ Ω m² in the ab plane and 34.1 along c, with a harmonic mean of 12.9."]}, "run_times": {"this_property": ["r²SCAN single point with band energies, 2 runs (6 atoms, 450 k-points): 16 s (bands at 82 k-points) and 26 s (bands at 202 k-points) on 4 vCPUs (AMD EPYC).", "r²SCAN single point with band energies, 3 runs (6 atoms, 450 k-points): from 11 s (bands at 320 k-points) to 18 s (bands at 523 k-points) on 16 vCPUs (AMD EPYC), summing to 42 s.", "BoltzTraP2, band interpolation and Boltzmann transport, 3 runs (6 atoms, 5 bands): from 8 s (82 irreducible k-points) to 11 s (523 irreducible k-points) on 4 vCPUs (AMD EPYC), summing to 29 s.", "Together these used 16 vCPU-minutes."]}}